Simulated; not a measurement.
{"formula": "MgZrSe2", "space_group": "P6_3/mmc", "property": "elastic stiffness", "method": {"name": "r²SCAN, from the stresses under strains of about 1% with the atoms relaxed, at 0 K", "program": "dft", "known_error": "In our tests of r²SCAN on semiconductors and insulators without moments, the bulk modulus was typically 6% from the measured one (167 crystals), and the shear modulus 4%, mostly too high (57)."}, "notes": ["The constants are the independent ones, in Voigt's notation, with x along a and y in the plane of a and b.", "The first three moduli are a polycrystal's, as Hill's means of Reuss's and Voigt's bounds, and they give the sound speeds and the Debye temperature. The hydrostatic bulk modulus is a single crystal's, in the limit of zero pressure. The minimum conductivity is Cahill's estimate of what vibrations alone would carry in the same solid fully disordered, at high temperature, and isn't the crystal's.", "An elastically stable crystal can still have unstable vibrations."], "values": {"bulk_modulus_GPa": 90.3, "shear_modulus_GPa": 55.3, "young_modulus_GPa": 138, "poisson_ratio": 0.25, "elastically_stable": true, "elastic_constants_GPa": {"C11": 150, "C12": 47.4, "C13": 62.7, "C33": 172, "C44": 63.8}, "density_g_per_cm3": 5.6, "hydrostatic_bulk_modulus_GPa": 89.7, "bulk_modulus_bounds_GPa": [89.7, 90.9], "shear_modulus_bounds_GPa": [54.8, 55.7], "universal_anisotropy_index": 0.09, "bulk_over_shear_modulus": 1.63, "young_moduli_along_x_y_z_GPa": [122, 122, 132], "linear_compressibilities_along_x_y_z_per_TPa": [4.19, 4.19, 2.75], "longitudinal_sound_speed_km_per_s": 5.41, "transverse_sound_speed_km_per_s": 3.14, "mean_sound_speed_km_per_s": 3.49, "debye_temperature_K": 381, "minimum_lattice_thermal_conductivity_W_per_m_K": 0.88}, "structure": {"cell": {"a": 3.738, "c": 13.397}, "sites": [["Mg", "2a", 0, 0, 0], ["Zr", "2b", 0, 0, 0.25], ["Se", "4f", "1/3", "2/3", 0.1203]], "relaxed_in": "r²SCAN", "starting_structure": "a calculated one from the Open Quantum Materials Database"}, "ground_state": {"method": "r²SCAN", "program": "dft", "energy_above_hull_meV_per_atom": 82, "magnetic_order": "none"}, "notes_on_the_results": {"notes": ["The remaining notes are on the crystal's structure and ground state.", "At its size, the gap in r²SCAN is typically 20 to 40% too narrow, by our tests, and can be under half the real one."]}, "run_times": {"this_property": ["r²SCAN relaxation in a fixed cell for the elastic constants, 2 runs (8 atoms, 363 k-points): 14 s (2 steps) and 16 s (3 steps) on 4 vCPUs (Intel Xeon).", "r²SCAN relaxation in a fixed cell for the elastic constants, 2 runs (8 atoms, 363 k-points, 3 steps): 15 to 16 s each on 16 vCPUs (AMD EPYC).", "Together these used 10 vCPU-minutes."]}}